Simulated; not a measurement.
{"formula": "Zr5MnRu4", "space_group": "P4/mmm", "property": "magnetocrystalline anisotropy and orbital moments", "method": {"name": "r²SCAN with spin–orbit coupling, in the projected form, by second variation, summed by tetrahedra", "program": "dft", "known_error": "On 20 ferromagnetic metals in our tests, given their measured structures and orders, it had the measured easy direction for 16 and the anisotropy constant within a factor of two for 10, but another order can reverse its sign. r²SCAN has no unique form for spins that can tilt. On 60 random magnets with small cells, in the DFT code but with smearing, older PAW data and coarser k-meshes, the spin–orbit part in its multicollinear form, which we trust less, differed from the projected form's by a median of 21%, and had the other sign for 6. In the projected form, second variation came within 10% of self-consistent runs for 56 of the 58 of those that had both."}, "notes": ["The anisotropy is for 0 K, and includes the dipolar energy. We haven't tested the orbital moments against measurements.", "An element's sites are numbered as they come in the structure.", "The remaining notes are on the crystal's structure and ground state.", "r²SCAN can give a metal moments that are too large, or that the real one lacks, and can choose the wrong order."], "caution": "Some of these results are doubtful; see the notes after them.", "structure": {"cell": {"a": 3.246, "c": 16.673}, "sites": [["Zr", "1a", 0, 0, 0], ["Zr", "2g", 0, 0, 0.1969], ["Zr", "2g", 0, 0, 0.3934], ["Mn", "1d", 0.5, 0.5, 0.5], ["Ru", "2h", 0.5, 0.5, 0.0982], ["Ru", "2h", 0.5, 0.5, 0.294]], "relaxed_in": "r²SCAN", "starting_structure": "a calculated one from the Alexandria database"}, "values": {"anisotropy_constant_MJ_per_m3": -0.081, "anisotropy_energy_meV_per_magnetic_atom": -0.089, "easy_plane_at_right_angles_to": "c", "direction_is_clear_of_the_k_point_error": true, "spin_magnetisation_T": 0.15, "orbital_moments_μB": {"spins along c": {"Zr3": -0.015, "Mn": -0.001, "Ru2": 0.001}, "spins along a": {"Zr3": -0.015, "Mn": 0.002, "Ru2": 0.006}}}, "ground_state": {"method": "r²SCAN", "program": "dft", "energy_above_hull_meV_per_atom": 32, "magnetic_order": "ferromagnetic", "kind_of_order_is_decided_in_this_method": false}, "notes_on_the_results": {"notes": ["Spin–orbit coupling is added to the collinear state by second variation. In r²SCAN the spin moments within atomic spheres are Zr3 −0.36, Mn 3.43, Ru1 0.05, Ru2 0.05 μB. The magnetic atoms are taken to be those of Mn.", "The spins lie in the plane at right angles to c. Along c they cost 0.089 meV per magnetic atom more, so K = −0.081 MJ/m³, to within about 0.017 from the k-points and how they are summed.", "In meV per magnetic atom, the energy along a less that along c is made of −0.001 from spin–orbit coupling in second variation with smearing, −0.015 from removing the smearing and −0.073 from the dipolar fields between the atoms (without a sample's shape). Half the change in each element's spin–orbit energy is Zr −0.005, Mn +0.070, Ru −0.070. That splits what two elements cause together equally between them, and would add up to the first part if second order were exact. The shares leave out what removing the smearing adds, so they are at best a rough guide to which element causes the anisotropy.", "Orbital moments are means over a site's atoms, projected on orthogonalised (Löwdin) atomic orbitals, in second variation, and positive where parallel to the atom's spin.", "The anisotropy field 2|K|/M would be 1.38 T, but no field, magnetic hardness or energy product is given as a value where μ₀M is under 0.2 T.", "The elements' parts nearly cancel, so second variation may be far off a self-consistent result.", "The dipolar part is summed over the spin density of the run without spin–orbit coupling. It leaves out each atom's field on itself, taking an atom to be all the points that lie nearest to it. With touching spheres as the atoms, it would be −0.070 meV per magnetic atom, in place of −0.073.", "In its projected form, r²SCAN sees the spin density only along the direction that is being tested, so a tilt of the spins away from that direction has no exchange field.", "By the DFT code's own check, second variation's spin–orbit part may be off even in sign, through terms of higher order in the coupling or too coarse a k-mesh.", "The finest k-mesh has 2,304 points. The directions' energies are summed on it by tetrahedra, which have no smearing but converge more slowly with the k-mesh. The density, the spin and orbital moments and the elements' shares have a Gaussian smearing of 0.1 eV. The PAW data and the cutoff, of 528 eV, are the defaults of the DFT code.", "The remaining notes are on the crystal's structure and ground state.", "The magnetic order is undecided, since the lowest states are too close to rank with confidence."]}, "run_times": {"this_property": ["r²SCAN single point (10 atoms, 288 k-points, spin-polarised): 36 s on 4 vCPUs (Intel Xeon).", "NumPy and SciPy, dipolar sum over the spin density: 8 s on 4 vCPUs (Intel Xeon).", "r²SCAN single point with force-theorem magnetic anisotropy, continued from the converged state (10 atoms, 288 k-points, 2,304-point k-mesh for the non-self-consistent bands, spin-polarised): 5.2 min on 4 vCPUs (Intel Xeon).", "Together these used 24 vCPU-minutes."]}}